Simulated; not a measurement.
{"material": "TiSi₂ on InGaAs₂(001)", "family": "semiconductors under one contact", "design": {"semiconductor": "InGaAs2", "face": "(001)", "contact": "TiSi2"}, "name": "TiSi₂ on InGaAs₂(001)", "semiconductor": "InGaAs2", "semiconductor_face": "(001)", "contact": "TiSi2", "contact_structure": "C54", "contact_space_group": "Fddd", "spin": "none, so any magnetic order is left out", "terminating_element": null, "segregated_element": null, "method": "Periodic cells of alternating semiconductor and contact, each with two interfaces and its own orientation of the contact, which takes the strain. The learned potential PET-MAD chose each cell's endings and arrangement. Our DFT code then relaxed all but the semiconductor's middle in r²SCAN (PAW, 480 eV). A barrier joins r²SCAN's Fermi level to the bulk's HSE06 band edges through the electrostatic potential in that middle, with spin–orbit coupling in the valence edge. It and the interface energy are means of the cell's two interfaces. The interface energy is against the bulk semiconductor and the strained contact, whose strain energy is the learned potential's, at the chemical potentials given, which are in the middle of any range that is left free, and against the pure element for any added atoms. That with no reservoir has each cell at the potentials that favour it least, of those that the two crystals allow with the difference between the two mixed elements held as given. A relaxation has settled once its forces are under 0.12 eV/Å and the next step promises under 0.03 eV, or once they are under 0.35 eV/Å and two steps have gained under 0.03 eV.", "check_against_measurements": {"summary": "The calculated electron barriers were compared with 84 published values, for cleanly laid metals and a few silicides on 16 semiconductors, and their difference between two semiconductors under one contact was 0.42 eV off (root mean square), or 0.38 eV without two partly finished cases. Diamond, SiC, GaN and ZnO were then set aside, as their barriers had been 0.6 to 1.2 eV off in separate checks of changing the contact, and on the other eleven it was 0.30 eV off, against 0.58 eV for predicting none, with barriers that were 0.16 eV too low on average, and nearly 0.4 eV on ZnS, ZnTe and CdTe. The difference between two contacts on one III–V crystal was worse than predicting none, and so was that between two nitrides or other such compounds on Si or Ge. On Ge, counting a later comparison, six of the seven contacts that were calculated under 0.35 eV measure 0.49 to 0.60. The ordered alloys, InAs, GaSb, AlSb, AlP, BP, BAs, BeTe, CdSe, the polar faces of CdS, compound contacts on any of these but Si and Ge, hole barriers, interface energies and the effect of changing the face are unchecked.", "properties": {"electron barrier": {"bar": "missed, with an error in a change of 0.42 eV, against a bar of 0.40 and 1.50 for predicting no change, once two partly finished cases are counted", "least_change_taken_as_resolved": "0.45 eV"}}, "failed": {"a barrier's change between two contacts on one III–V crystal": "an error in a change of 0.22 eV, against a bar of 0.40 and 0.17 for predicting no change", "a barrier's change between two nitrides or other such compounds on Si or Ge": "an error in a change of 0.36 eV, against a bar of 0.40 and 0.26 for predicting no change"}}, "notes": ["arsenic's chemical potential is against its layers as r²SCAN relaxed them, which lie much further apart than in grey arsenic", "every interface is clean and at 0 K; the search lets the outer 3 to 4 Å of each crystal mix, which for a reactive metal can take up most or all of the contact, as that may be only 11 Å thick", "the search is short and can miss the lowest arrangement, and the barriers have no image lowering or band bending", "the k-mesh is shifted to leave out the zone's centre, so states at a band's very edge aren't sampled; a negative barrier means that the Fermi level lies in the band, and its size is rough", "VASP supplied the band edges' small steps from the k-mesh to the true extrema, and the spin–orbit shift", "the two mixed elements' chemical potentials differ as the energies of formation of InAs and GaAs do, or as nearly as the contact allows", "InGaAs₂ is an ordered crystal, which stands for the alloy with equal parts"], "caution": "Some of these results are doubtful; see the notes after them.", "electron_barrier_eV": -0.07, "hole_barrier_eV": 0.59, "hse06_band_gap_eV": 0.52, "interface_energy_J_per_m2": 1.26, "interface_energy_with_no_reservoir_J_per_m2": 1.76, "values_are": "means over the cells", "cells_without_a_result": 0, "barrier_standard_error_eV": 0.09, "barrier_standard_error_is": "from the difference between a cell's two interfaces", "chemical_potentials_against_the_elements_eV": {"In": -0.36, "Ga": -0.49, "As": -0.36, "Ti": -0.79, "Si": -0.4}, "cells": [{"contact_face": "(010)", "contact_strains_percent": [2.6, -0.9], "area_angstrom2": 103.5, "formula": "As53Ga24In24Si59Ti36", "electron_barrier_eV": -0.07, "hole_barrier_eV": 0.59, "interface_energy_J_per_m2": 1.14, "rough_electron_barriers_at_the_semiconductors_upper_and_lower_faces_from_the_field_in_its_middle_eV": [0.23, -0.36], "k_mesh": [4, 2, 1], "largest_force_eV_per_angstrom": 0.108, "relaxation_settled": true, "thickest_mixed_layer_angstrom": 1.7, "contact_atoms": 95, "contact_atoms_over_3.6_angstrom_from_the_semiconductors": 56, "structure_from_the_learned_potential": {"lattice_angstrom": [[-8.308, 0.0, 0.0], [-4.154, -12.462, 0.0], [0.321, 2.726, 37.772]], "species": ["Si", "Si", "Si", "Si", "Si", "Ti", "Ti", "Ti", "Ti", "Ti", "Si", "Si", "Si", "Si", "Si", "Si", "Si", "Si", "Si", "Si", "Ti", "Ti", "Ti", "Ti", "Ti", "As", "As", "As", "As", "As", "As", "In", "In", "Ti", "In", "In", "In", "In", "As", "As", "As", "As", "As", "As", "Ga", "Ga", "Ga", "Ga", "Ga", "Ga", "As", "As", "As", "As", "As", "As", "In", "In", "In", "In", "In", "In", "As", "As", "As", "As", "As", "As", "Ga", "Ga", "Ga", "Ga", "Ga", "Ga", "As", "As", "As", "As", "As", "As", "In", "In", "In", "In", "In", "In", "As", "As", "As", "As", "As", "As", "Ga", "Ga", "Ga", "Ga", "Ga", "Ga", "As", "As", "As", "As", "As", "As", "In", "In", "In", "In", "In", "In", "As", "As", "As", "As", "As", "As", "Ga", "Ga", "Ga", "Ga", "Ga", "Ga", "As", "As", "As", "As", "As", "Ti", "Ti", "Ti", "Ti", "Ti", "Si", "Si", "Si", "Si", "Si", "Si", "Si", "Si", "Si", "Ti", "Ti", "Ti", "Ti", "Ti", "Si", "Si", "Si", "Si", "Si", "Si", "Si", "Si", "Si", "Si", "Ti", "Ti", "Ti", "Ti", "Ti", "Si", "Si", "Si", "Si", "Si", "Si", "Si", "Si", "Si", "Si", "Ti", "Ti", "Ti", "Ti", "Ti", "Si", "Si", "Si", "Si", "Si", "Si", "Si", "Si", "Si", "Si", "Ti", "Ti", "Ti", "Ti", "Ti", "Si", "Si", "Si", "Si", "Si"], "cartesian_positions_angstrom": [[-4.454, -0.268, -15.832], [-8.633, -7.768, -15.785], [-4.422, -5.239, -15.785], [-4.462, -10.222, -15.796], [-8.588, -2.78, -15.806], [-6.52, -6.509, -15.047], [-6.525, -1.512, -14.983], [-6.542, -11.491, -14.952], [-2.333, -4.02, -14.905], [-10.718, -8.978, -14.884], [-2.371, -1.532, -14.361], [-6.498, -4.031, -14.352], [-10.722, -11.47, -14.362], [-6.529, -8.974, -14.291], [-2.385, -6.496, -14.305], [-4.434, -2.725, -13.798], [-8.611, -10.284, -13.852], [-0.342, -0.275, -13.828], [-8.519, -5.377, -13.742], [-4.524, -7.633, -13.615], [-4.487, -0.268, -13.103], [-8.614, -7.87, -13.028], [-4.55, -10.224, -13.007], [-4.465, -5.115, -13.001], [-8.528, -2.843, -13.061], [-2.385, -3.928, -12.1], [-6.802, -0.98, -12.283], [-6.402, -12.018, -11.981], [-10.783, -8.947, -12.12], [-6.563, -4.239, -11.73], [-6.504, -8.534, -11.563], [-9.916, -6.272, -10.929], [-9.299, -10.898, -11.025], [-4.265, -8.303, -10.469], [-1.961, -1.799, -10.437], [-6.384, -6.234, -10.062], [-6.254, -10.506, -9.717], [-6.074, -2.294, -10.052], [-3.936, -6.32, -8.916], [-3.817, -10.327, -8.821], [-8.504, -6.204, -8.606], [-8.287, -2.028, -8.684], [-3.937, -2.043, -8.665], [-8.53, -10.422, -8.518], [-8.388, -8.267, -7.241], [-8.317, -4.109, -7.286], [-4.166, -8.341, -7.328], [-4.07, -4.163, -7.348], [-4.147, -0.028, -7.212], [0.038, 0.035, -7.317], [-10.447, -8.302, -5.904], [-2.06, -4.166, -5.922], [-6.25, -8.304, -5.962], [-6.184, -4.166, -5.996], [-6.234, -0.01, -5.91], [-2.036, 0.019, -5.932], [-10.385, -10.385, -4.323], [-2.077, -6.231, -4.323], [-6.231, -10.385, -4.323], [-6.231, -6.231, -4.323], [-6.231, -2.077, -4.323], [-2.077, -2.077, -4.323], [-8.308, -10.385, -2.726], [-8.308, -6.231, -2.726], [-4.154, -10.385, -2.726], [-4.154, -6.231, -2.726], [-4.154, -2.077, -2.726], [-8.308, -2.077, -2.726], [-8.308, -8.308, -1.363], [-8.308, -4.154, -1.363], [-4.154, -8.308, -1.363], [-4.154, -4.154, -1.363], [-4.154, 0.0, -1.363], [0.0, 0.0, -1.363], [-10.385, -8.308, 0.0], [-2.077, -4.154, 0.0], [-6.231, -8.308, 0.0], [-6.231, -4.154, 0.0], [-6.231, 0.0, 0.0], [-2.077, 0.0, 0.0], [-10.385, -10.385, 1.597], [-2.077, -6.231, 1.597], [-6.231, -10.385, 1.597], [-6.231, -6.231, 1.597], [-6.231, -2.077, 1.597], [-2.077, -2.077, 1.597], [-8.308, -10.385, 3.195], [-8.308, -6.231, 3.195], [-4.154, -10.385, 3.195], [-4.154, -6.231, 3.195], [-4.154, -2.077, 3.195], [-8.308, -2.077, 3.195], [-8.308, -8.308, 4.557], [-8.308, -4.154, 4.557], [-4.154, -8.308, 4.557], [-4.154, -4.154, 4.557], [-4.154, 0.0, 4.557], [0.0, 0.0, 4.557], [-10.4, -8.34, 5.954], [-2.082, -4.111, 5.96], [-6.224, -8.295, 5.91], [-6.212, -4.174, 5.944], [-6.239, -0.016, 5.894], [-2.075, -0.013, 5.906], [-6.256, -10.383, 7.455], [-6.142, -2.072, 7.506], [-2.088, -6.22, 7.515], [-6.192, -6.256, 7.555], [-10.509, -10.462, 7.544], [-2.068, -2.017, 7.597], [-8.332, -10.503, 9.026], [-8.203, -2.042, 9.101], [-8.293, -6.243, 9.108], [-4.13, -6.276, 9.229], [-4.156, -2.104, 9.259], [-4.306, -10.322, 9.22], [-8.9, -8.396, 10.221], [-8.269, 0.006, 10.501], [-8.64, -4.136, 10.526], [-3.528, -8.301, 10.562], [-8.218, -12.44, 10.62], [-3.861, -4.244, 10.644], [-6.288, -3.849, 11.736], [-10.398, -11.34, 11.78], [-1.907, -1.291, 11.829], [-7.139, -8.916, 12.108], [-9.189, -6.262, 12.38], [-6.153, -11.347, 12.514], [-6.178, -1.314, 12.538], [-2.036, -3.742, 12.575], [-10.208, -8.792, 12.544], [-6.433, -6.276, 12.57], [-4.167, -5.031, 13.247], [-8.268, -2.515, 13.342], [-4.099, -10.02, 13.308], [-4.091, -0.072, 13.367], [-4.135, -7.518, 13.512], [-4.097, -2.546, 13.786], [-8.261, -0.047, 13.839], [-8.238, -10.12, 13.867], [-8.344, -4.878, 14.045], [-6.189, -3.775, 14.521], [-10.344, -11.277, 14.533], [-2.034, -1.274, 14.587], [-6.136, -8.776, 14.581], [-2.153, -6.252, 14.626], [-6.254, -6.28, 15.224], [-10.328, -8.754, 15.221], [-6.173, -11.269, 15.272], [-6.19, -1.293, 15.282], [-2.088, -3.757, 15.314], [-4.092, -10.023, 15.862], [-8.295, -7.504, 15.881], [-4.178, -5.002, 15.875], [-8.275, -2.538, 15.91], [-4.112, -0.036, 15.923], [-8.263, -0.047, 16.6], [-8.251, -9.99, 16.553], [-4.135, -7.51, 16.515], [-8.309, -5.039, 16.628], [-4.132, -2.522, 16.584], [-10.334, -11.251, 17.328], [-6.188, -8.758, 17.346], [-10.389, -6.273, 17.373], [-6.212, -3.78, 17.34], [-2.042, -1.288, 17.359], [-10.348, -8.761, 17.87], [-6.211, -6.273, 17.883], [-2.064, -3.779, 17.923], [-6.195, -1.287, 17.898], [-6.191, -11.252, 17.905], [-8.287, -7.51, 18.664], [-4.147, -5.023, 18.677], [-8.281, -2.53, 18.682], [-4.114, -0.04, 18.675], [-4.112, -10.004, 18.66], [-8.276, -10.004, 19.324], [-4.135, -7.512, 19.344], [-8.293, -5.021, 19.368], [-4.118, -2.538, 19.361], [-8.278, -0.036, 19.355], [-10.347, -11.254, 19.991], [-6.207, -8.754, 20.004], [-10.376, -6.262, 20.018], [-6.205, -3.775, 19.987], [-2.041, -1.286, 20.022], [-6.194, -1.285, 20.642], [-6.196, -11.253, 20.66], [-10.372, -8.759, 20.647], [-6.208, -6.26, 20.673], [-2.054, -3.777, 20.69], [-4.12, -0.041, 21.447], [-4.131, -10.004, 21.414], [-8.294, -7.516, 21.414], [-4.132, -5.017, 21.477], [-8.272, -2.533, 21.461]]}, "structure_relaxed_in_r2scan": {"lattice_angstrom": [[-8.308, 0.0, 0.0], [-4.154, -12.462, 0.0], [0.333, 2.758, 37.814]], "species": ["Si", "Si", "Si", "Si", "Si", "Ti", "Ti", "Ti", "Ti", "Ti", "Si", "Si", "Si", "Si", "Si", "Si", "Si", "Si", "Si", "Si", "Ti", "Ti", "Ti", "Ti", "Ti", "As", "As", "As", "As", "As", "As", "In", "In", "Ti", "In", "In", "In", "In", "As", "As", "As", "As", "As", "As", "Ga", "Ga", "Ga", "Ga", "Ga", "Ga", "As", "As", "As", "As", "As", "As", "In", "In", "In", "In", "In", "In", "As", "As", "As", "As", "As", "As", "Ga", "Ga", "Ga", "Ga", "Ga", "Ga", "As", "As", "As", "As", "As", "As", "In", "In", "In", "In", "In", "In", "As", "As", "As", "As", "As", "As", "Ga", "Ga", "Ga", "Ga", "Ga", "Ga", "As", "As", "As", "As", "As", "As", "In", "In", "In", "In", "In", "In", "As", "As", "As", "As", "As", "As", "Ga", "Ga", "Ga", "Ga", "Ga", "Ga", "As", "As", "As", "As", "As", "Ti", "Ti", "Ti", "Ti", "Ti", "Si", "Si", "Si", "Si", "Si", "Si", "Si", "Si", "Si", "Ti", "Ti", "Ti", "Ti", "Ti", "Si", "Si", "Si", "Si", "Si", "Si", "Si", "Si", "Si", "Si", "Ti", "Ti", "Ti", "Ti", "Ti", "Si", "Si", "Si", "Si", "Si", "Si", "Si", "Si", "Si", "Si", "Ti", "Ti", "Ti", "Ti", "Ti", "Si", "Si", "Si", "Si", "Si", "Si", "Si", "Si", "Si", "Si", "Ti", "Ti", "Ti", "Ti", "Ti", "Si", "Si", "Si", "Si", "Si"], "cartesian_positions_angstrom": [[-4.472, -0.3, -15.817], [-8.641, -7.796, -15.77], [-4.424, -5.279, -15.77], [-4.474, -10.262, -15.802], [-8.603, -2.802, -15.826], [-6.53, -6.531, -15.03], [-6.538, -1.575, -14.971], [-6.57, -11.52, -14.932], [-2.33, -4.043, -14.892], [-10.731, -9.03, -14.864], [-2.386, -1.559, -14.443], [-6.496, -4.077, -14.359], [-10.746, -11.523, -14.39], [-6.524, -8.993, -14.292], [-2.423, -6.533, -14.363], [-4.444, -2.768, -13.766], [-8.62, -10.315, -13.833], [-0.344, -0.319, -13.809], [-8.526, -5.408, -13.719], [-4.536, -7.656, -13.499], [-4.468, -0.295, -13.104], [-8.622, -7.904, -13.026], [-4.565, -10.264, -13.04], [-4.468, -5.155, -12.933], [-8.507, -2.869, -13.092], [-2.377, -3.948, -12.105], [-6.789, -0.922, -12.268], [-6.409, -12.006, -11.941], [-10.821, -8.993, -12.115], [-6.573, -4.225, -11.685], [-6.573, -8.511, -11.548], [-9.82, -6.288, -10.996], [-9.306, -10.956, -11.04], [-4.295, -8.194, -10.574], [-1.983, -1.826, -10.473], [-6.359, -6.214, -10.023], [-6.231, -10.463, -9.705], [-6.058, -2.267, -10.062], [-3.889, -6.311, -8.863], [-3.79, -10.303, -8.799], [-8.518, -6.165, -8.605], [-8.296, -2.017, -8.695], [-3.928, -2.024, -8.646], [-8.541, -10.389, -8.529], [-8.377, -8.242, -7.253], [-8.314, -4.085, -7.285], [-4.157, -8.33, -7.327], [-4.067, -4.163, -7.367], [-4.15, 0.001, -7.213], [0.022, 0.053, -7.343], [-10.434, -8.3, -5.894], [-2.063, -4.159, -5.913], [-6.246, -8.298, -5.958], [-6.178, -4.156, -5.986], [-6.248, -0.008, -5.911], [-2.038, 0.022, -5.926], [-10.385, -10.385, -4.323], [-2.077, -6.231, -4.323], [-6.231, -10.385, -4.323], [-6.231, -6.231, -4.323], [-6.231, -2.077, -4.323], [-2.077, -2.077, -4.323], [-8.308, -10.385, -2.726], [-8.308, -6.231, -2.726], [-4.154, -10.385, -2.726], [-4.154, -6.231, -2.726], [-4.154, -2.077, -2.726], [-8.308, -2.077, -2.726], [-8.308, -8.308, -1.363], [-8.308, -4.154, -1.363], [-4.154, -8.308, -1.363], [-4.154, -4.154, -1.363], [-4.154, 0.0, -1.363], [0.0, 0.0, -1.363], [-10.385, -8.308, 0.0], [-2.077, -4.154, 0.0], [-6.231, -8.308, 0.0], [-6.231, -4.154, 0.0], [-6.231, 0.0, 0.0], [-2.077, 0.0, 0.0], [-10.385, -10.385, 1.597], [-2.077, -6.231, 1.597], [-6.231, -10.385, 1.597], [-6.231, -6.231, 1.597], [-6.231, -2.077, 1.597], [-2.077, -2.077, 1.597], [-8.308, -10.385, 3.195], [-8.308, -6.231, 3.195], [-4.154, -10.385, 3.195], [-4.154, -6.231, 3.195], [-4.154, -2.077, 3.195], [-8.308, -2.077, 3.195], [-8.308, -8.308, 4.557], [-8.308, -4.154, 4.557], [-4.154, -8.308, 4.557], [-4.154, -4.154, 4.557], [-4.154, 0.0, 4.557], [0.0, 0.0, 4.557], [-10.398, -8.333, 5.944], [-2.084, -4.112, 5.947], [-6.226, -8.27, 5.9], [-6.219, -4.182, 5.928], [-6.238, -0.027, 5.875], [-2.074, -0.012, 5.886], [-6.225, -10.373, 7.428], [-6.175, -2.082, 7.489], [-2.089, -6.217, 7.525], [-6.194, -6.245, 7.58], [-10.485, -10.473, 7.519], [-2.08, -2.007, 7.588], [-8.302, -10.506, 8.979], [-8.225, -2.014, 9.082], [-8.306, -6.232, 9.119], [-4.132, -6.268, 9.241], [-4.186, -2.095, 9.183], [-4.271, -10.357, 9.164], [-8.897, -8.421, 10.212], [-8.284, 0.011, 10.553], [-8.703, -4.09, 10.532], [-3.495, -8.353, 10.524], [-8.239, -12.439, 10.577], [-3.783, -4.18, 10.627], [-6.288, -3.843, 11.734], [-10.369, -11.377, 11.741], [-1.986, -1.294, 11.806], [-7.176, -8.895, 12.113], [-9.177, -6.272, 12.365], [-6.157, -11.344, 12.529], [-6.154, -1.33, 12.563], [-2.028, -3.726, 12.603], [-10.206, -8.79, 12.54], [-6.447, -6.266, 12.616], [-4.148, -5.022, 13.232], [-8.256, -2.499, 13.291], [-4.108, -10.004, 13.221], [-4.092, -0.058, 13.38], [-4.128, -7.515, 13.63], [-4.1, -2.549, 13.819], [-8.269, -0.029, 13.886], [-8.236, -10.115, 13.894], [-8.356, -4.852, 14.047], [-6.182, -3.781, 14.526], [-10.346, -11.295, 14.497], [-2.032, -1.271, 14.552], [-6.132, -8.767, 14.578], [-2.128, -6.264, 14.6], [-6.255, -6.276, 15.244], [-10.329, -8.76, 15.223], [-6.166, -11.258, 15.253], [-6.192, -1.3, 15.283], [-2.082, -3.764, 15.305], [-4.088, -10.026, 15.868], [-8.295, -7.506, 15.898], [-4.169, -5.013, 15.919], [-8.283, -2.528, 15.924], [-4.107, -0.042, 15.956], [-8.265, -0.043, 16.624], [-8.252, -9.996, 16.568], [-4.137, -7.516, 16.528], [-8.309, -5.028, 16.631], [-4.125, -2.531, 16.59], [-10.331, -11.262, 17.335], [-6.188, -8.756, 17.35], [-10.389, -6.272, 17.375], [-6.21, -3.775, 17.348], [-2.045, -1.283, 17.358], [-10.349, -8.766, 17.883], [-6.214, -6.264, 17.921], [-2.06, -3.777, 17.944], [-6.195, -1.282, 17.939], [-6.193, -11.258, 17.924], [-8.29, -7.513, 18.688], [-4.136, -5.024, 18.7], [-8.277, -2.536, 18.705], [-4.114, -0.045, 18.718], [-4.118, -10.006, 18.669], [-8.277, -10.007, 19.334], [-4.136, -7.512, 19.353], [-8.288, -5.026, 19.378], [-4.117, -2.541, 19.373], [-8.276, -0.04, 19.356], [-10.351, -11.261, 20.026], [-6.214, -8.756, 20.011], [-10.365, -6.262, 20.038], [-6.203, -3.781, 20.016], [-2.037, -1.291, 20.052], [-6.193, -1.293, 20.668], [-6.198, -11.256, 20.67], [-10.367, -8.765, 20.655], [-6.202, -6.262, 20.709], [-2.051, -3.781, 20.707], [-4.122, -0.04, 21.493], [-4.123, -10.013, 21.423], [-8.292, -7.516, 21.467], [-4.13, -5.013, 21.503], [-8.272, -2.54, 21.495]]}}, {"contact_face": "(010)", "contact_strains_percent": [4.3, -2.5], "area_angstrom2": 103.5, "formula": "As49Ga23In24Si70Ti43", "electron_barrier_eV": 0.04, "hole_barrier_eV": 0.48, "interface_energy_J_per_m2": 1.12, "rough_electron_barriers_at_the_semiconductors_upper_and_lower_faces_from_the_field_in_its_middle_eV": [-0.06, 0.13], "k_mesh": [4, 2, 1], "largest_force_eV_per_angstrom": 0.079, "relaxation_settled": true, "thickest_mixed_layer_angstrom": 1.7, "contact_atoms": 113, "contact_atoms_over_3.6_angstrom_from_the_semiconductors": 72, "structure_from_the_learned_potential": {"lattice_angstrom": [[-8.308, 0.0, 0.0], [-4.154, -12.462, 0.0], [-0.134, -3.487, 38.81]], "species": ["Si", "Si", "Si", "Si", "Si", "Ti", "Ti", "Ti", "Ti", "Ti", "Si", "Si", "Si", "Si", "Si", "Si", "Si", "Si", "Si", "Ti", "Ti", "Ti", "Ti", "Ti", "Si", "As", "As", "As", "As", "Ti", "As", "In", "Ti", "In", "As", "In", "In", "In", "In", "As", "As", "As", "As", "As", "As", "Ga", "Ga", "Ga", "Ga", "Ga", "Ga", "As", "As", "As", "As", "As", "As", "In", "In", "In", "In", "In", "In", "As", "As", "As", "As", "As", "As", "Ga", "Ga", "Ga", "Ga", "Ga", "Ga", "As", "As", "As", "As", "As", "As", "In", "In", "In", "In", "In", "In", "As", "As", "As", "As", "As", "As", "Ga", "Ga", "Ga", "Ga", "Ga", "Ga", "As", "As", "As", "As", "As", "As", "In", "In", "In", "In", "In", "In", "As", "As", "As", "As", "As", "Ga", "Ga", "Ga", "Ti", "Ga", "Ga", "As", "As", "Ti", "Ti", "Ti", "Ti", "Ti", "Si", "Si", "Si", "Si", "Si", "Si", "Si", "Si", "Si", "Si", "Ti", "Ti", "Ti", "Ti", "Ti", "Si", "Si", "Si", "Si", "Si", "Si", "Si", "Si", "Si", "Si", "Ti", "Ti", "Ti", "Ti", "Ti", "Si", "Si", "Si", "Si", "Si", "Si", "Si", "Si", "Si", "Si", "Ti", "Ti", "Ti", "Ti", "Ti", "Si", "Si", "Si", "Si", "Si", "Si", "Si", "Si", "Si", "Si", "Ti", "Ti", "Ti", "Ti", "Ti", "Si", "Si", "Si", "Si", "Si", "Si", "Si", "Si", "Si", "Si", "Ti", "Ti", "Ti", "Ti", "Ti", "Si", "Si", "Si", "Si", "Si"], "cartesian_positions_angstrom": [[-6.536, -1.768, -15.744], [-6.488, -6.677, -15.713], [-10.63, -9.217, -15.683], [-2.349, -4.206, -15.63], [-6.538, -11.697, -15.637], [-8.574, -7.886, -15.018], [-4.425, -10.451, -15.0], [-4.445, -0.557, -14.984], [-4.412, -5.456, -14.979], [-8.599, -2.981, -14.937], [-6.394, -9.094, -14.432], [-10.724, -11.745, -14.444], [-6.532, -4.26, -14.221], [-2.336, -6.715, -14.226], [-2.352, -1.692, -14.097], [-4.486, -3.042, -13.705], [-8.584, -5.525, -13.643], [-4.371, -7.963, -13.678], [-0.298, -0.417, -13.666], [-6.54, -1.716, -13.06], [-10.569, -9.234, -13.011], [-6.474, -6.768, -12.976], [-6.51, -11.568, -12.943], [-2.35, -4.239, -12.822], [-9.13, -11.614, -12.795], [-7.979, -9.141, -12.709], [-4.419, -5.562, -12.312], [-4.313, -10.51, -12.247], [-8.55, -2.911, -12.268], [-3.928, -1.474, -11.75], [-6.005, -0.285, -10.956], [-2.082, -6.402, -10.536], [-0.192, -0.585, -10.97], [-6.237, -3.312, -10.412], [-6.654, -12.385, -10.554], [-6.14, -9.361, -10.342], [-10.325, -9.692, -10.16], [-2.125, -3.174, -10.063], [-6.235, -6.323, -10.024], [-4.289, -2.175, -8.775], [-8.26, -2.152, -8.774], [-4.134, -10.298, -8.683], [-8.188, -10.274, -8.72], [-8.446, -6.26, -8.61], [-4.037, -6.289, -8.621], [-8.302, -8.305, -7.229], [-8.337, -4.2, -7.25], [-4.125, -8.318, -7.21], [-4.16, -4.2, -7.302], [-4.144, 0.005, -7.394], [-0.004, 0.032, -7.351], [-10.364, -8.315, -5.87], [-2.102, -4.138, -5.908], [-6.218, -8.302, -5.89], [-6.236, -4.158, -5.923], [-6.219, -0.003, -5.979], [-2.082, -0.012, -5.974], [-10.385, -10.385, -4.323], [-2.077, -6.231, -4.323], [-6.231, -10.385, -4.323], [-6.231, -6.231, -4.323], [-6.231, -2.077, -4.323], [-2.077, -2.077, -4.323], [-8.308, -10.385, -2.726], [-8.308, -6.231, -2.726], [-4.154, -10.385, -2.726], [-4.154, -6.231, -2.726], [-4.154, -2.077, -2.726], [-8.308, -2.077, -2.726], [-8.308, -8.308, -1.363], [-8.308, -4.154, -1.363], [-4.154, -8.308, -1.363], [-4.154, -4.154, -1.363], [-4.154, 0.0, -1.363], [0.0, 0.0, -1.363], [-10.385, -8.308, 0.0], [-2.077, -4.154, 0.0], [-6.231, -8.308, 0.0], [-6.231, -4.154, 0.0], [-6.231, 0.0, 0.0], [-2.077, 0.0, 0.0], [-10.385, -10.385, 1.597], [-2.077, -6.231, 1.597], [-6.231, -10.385, 1.597], [-6.231, -6.231, 1.597], [-6.231, -2.077, 1.597], [-2.077, -2.077, 1.597], [-8.308, -10.385, 3.195], [-8.308, -6.231, 3.195], [-4.154, -10.385, 3.195], [-4.154, -6.231, 3.195], [-4.154, -2.077, 3.195], [-8.308, -2.077, 3.195], [-8.308, -8.308, 4.557], [-8.308, -4.154, 4.557], [-4.154, -8.308, 4.557], [-4.154, -4.154, 4.557], [-4.154, 0.0, 4.557], [0.0, 0.0, 4.557], [-10.362, -8.302, 5.916], [-2.11, -4.134, 5.927], [-6.203, -8.249, 5.986], [-6.233, -4.223, 5.918], [-6.26, -0.081, 5.891], [-2.052, 0.055, 5.987], [-10.21, -10.445, 7.382], [-10.067, -6.223, 7.504], [-6.398, -2.164, 7.508], [-2.303, -2.036, 7.556], [-5.951, -10.308, 7.602], [-6.552, -6.197, 7.671], [-8.542, -2.968, 8.957], [-4.034, -6.0, 9.077], [-4.436, -1.431, 9.15], [-8.157, -10.185, 9.15], [-3.767, -10.169, 9.323], [-8.459, -6.275, 9.824], [-10.956, -8.005, 9.89], [-8.466, -0.929, 10.139], [-9.911, -11.665, 10.222], [-6.945, -12.107, 10.583], [-2.457, -4.979, 10.764], [-6.546, -7.786, 10.833], [-5.981, -3.742, 10.924], [-8.683, -8.903, 11.409], [-8.578, -3.899, 11.475], [-4.618, -6.412, 11.571], [-4.514, -11.368, 11.555], [-4.598, -1.557, 11.602], [-2.438, -2.708, 12.222], [-6.674, -0.294, 12.309], [-10.83, -7.724, 12.331], [-6.615, -10.145, 12.352], [-6.709, -5.279, 12.61], [-8.715, -11.418, 12.593], [-8.761, -6.464, 12.702], [-8.733, -1.476, 12.754], [-4.565, -8.954, 12.796], [-4.478, -3.92, 12.885], [-10.797, -10.212, 13.499], [-2.497, -5.239, 13.521], [-2.498, -0.223, 13.523], [-6.639, -2.708, 13.57], [-6.65, -7.695, 13.568], [-8.728, -3.978, 14.238], [-8.726, -8.952, 14.217], [-4.557, -6.472, 14.313], [-4.568, -11.446, 14.285], [-4.559, -1.464, 14.311], [-2.489, -2.738, 14.869], [-6.638, -5.21, 15.032], [-10.795, -7.723, 14.912], [-6.641, -10.184, 14.89], [-6.653, -0.225, 14.906], [-4.56, -3.963, 15.631], [-8.725, -6.467, 15.584], [-4.566, -8.949, 15.608], [-8.722, -11.441, 15.537], [-8.724, -1.478, 15.57], [-2.484, -5.221, 16.302], [-6.65, -7.714, 16.321], [-10.797, -10.208, 16.292], [-2.492, -0.228, 16.296], [-6.646, -2.709, 16.32], [-8.721, -3.969, 16.962], [-4.567, -6.463, 16.985], [-8.727, -8.96, 16.954], [-4.567, -11.447, 16.96], [-4.566, -1.471, 16.969], [-6.648, -5.211, 17.691], [-10.797, -7.714, 17.671], [-6.647, -10.198, 17.657], [-6.645, -0.228, 17.666], [-2.491, -2.722, 17.661], [-8.727, -6.463, 18.368], [-4.567, -8.96, 18.371], [-8.721, -11.445, 18.348], [-8.724, -1.474, 18.359], [-4.563, -3.969, 18.386], [-2.491, -5.219, 19.037], [-6.647, -7.71, 19.015], [-10.795, -10.204, 19.013], [-2.491, -0.228, 19.002], [-6.644, -2.718, 19.013], [-4.565, -6.466, 19.732], [-8.725, -8.95, 19.731], [-4.562, -11.45, 19.724], [-4.563, -1.478, 19.728], [-8.728, -3.964, 19.717], [-10.799, -7.705, 20.436], [-6.643, -10.197, 20.415], [-6.637, -0.233, 20.435], [-2.493, -2.725, 20.445], [-6.65, -5.22, 20.428], [-8.735, -6.457, 21.092], [-4.561, -8.955, 21.075], [-8.722, -11.437, 21.061], [-8.722, -1.475, 21.057], [-4.564, -3.98, 21.072], [-6.647, -7.708, 21.769], [-10.791, -10.194, 21.79], [-2.502, -0.227, 21.761], [-6.638, -2.73, 21.757], [-2.5, -5.214, 21.842], [-8.725, -8.929, 22.544], [-4.556, -11.45, 22.501], [-4.562, -1.486, 22.505], [-8.732, -3.954, 22.47], [-4.571, -6.482, 22.521]]}, "structure_relaxed_in_r2scan": {"lattice_angstrom": [[-8.308, 0.0, 0.0], [-4.154, -12.462, 0.0], [-0.128, -3.482, 38.834]], "species": ["Si", "Si", "Si", "Si", "Si", "Ti", "Ti", "Ti", "Ti", "Ti", "Si", "Si", "Si", "Si", "Si", "Si", "Si", "Si", "Si", "Ti", "Ti", "Ti", "Ti", "Ti", "Si", "As", "As", "As", "As", "Ti", "As", "In", "Ti", "In", "As", "In", "In", "In", "In", "As", "As", "As", "As", "As", "As", "Ga", "Ga", "Ga", "Ga", "Ga", "Ga", "As", "As", "As", "As", "As", "As", "In", "In", "In", "In", "In", "In", "As", "As", "As", "As", "As", "As", "Ga", "Ga", "Ga", "Ga", "Ga", "Ga", "As", "As", "As", "As", "As", "As", "In", "In", "In", "In", "In", "In", "As", "As", "As", "As", "As", "As", "Ga", "Ga", "Ga", "Ga", "Ga", "Ga", "As", "As", "As", "As", "As", "As", "In", "In", "In", "In", "In", "In", "As", "As", "As", "As", "As", "Ga", "Ga", "Ga", "Ti", "Ga", "Ga", "As", "As", "Ti", "Ti", "Ti", "Ti", "Ti", "Si", "Si", "Si", "Si", "Si", "Si", "Si", "Si", "Si", "Si", "Ti", "Ti", "Ti", "Ti", "Ti", "Si", "Si", "Si", "Si", "Si", "Si", "Si", "Si", "Si", "Si", "Ti", "Ti", "Ti", "Ti", "Ti", "Si", "Si", "Si", "Si", "Si", "Si", "Si", "Si", "Si", "Si", "Ti", "Ti", "Ti", "Ti", "Ti", "Si", "Si", "Si", "Si", "Si", "Si", "Si", "Si", "Si", "Si", "Ti", "Ti", "Ti", "Ti", "Ti", "Si", "Si", "Si", "Si", "Si", "Si", "Si", "Si", "Si", "Si", "Ti", "Ti", "Ti", "Ti", "Ti", "Si", "Si", "Si", "Si", "Si"], "cartesian_positions_angstrom": [[-6.536, -1.765, -15.736], [-6.505, -6.691, -15.708], [-10.629, -9.219, -15.703], [-2.357, -4.216, -15.641], [-6.541, -11.694, -15.631], [-8.578, -7.918, -14.992], [-4.417, -10.446, -15.0], [-4.45, -0.557, -14.982], [-4.421, -5.468, -14.978], [-8.614, -2.967, -14.943], [-6.4, -9.101, -14.435], [-10.717, -11.749, -14.45], [-6.547, -4.263, -14.272], [-2.332, -6.737, -14.269], [-2.365, -1.676, -14.089], [-4.493, -3.06, -13.656], [-8.591, -5.559, -13.57], [-4.36, -7.984, -13.647], [-0.301, -0.401, -13.66], [-6.55, -1.711, -13.052], [-10.554, -9.244, -13.029], [-6.463, -6.777, -12.975], [-6.506, -11.584, -12.94], [-2.345, -4.256, -12.819], [-9.096, -11.595, -12.812], [-7.986, -9.16, -12.694], [-4.408, -5.653, -12.307], [-4.321, -10.44, -12.256], [-8.565, -2.89, -12.261], [-3.932, -1.421, -11.783], [-5.996, -0.226, -10.964], [-2.055, -6.392, -10.583], [-0.187, -0.518, -10.959], [-6.199, -3.311, -10.454], [-6.654, -12.381, -10.521], [-6.158, -9.367, -10.353], [-10.341, -9.669, -10.161], [-2.108, -3.149, -10.054], [-6.244, -6.33, -10.045], [-4.265, -2.199, -8.748], [-8.234, -2.142, -8.779], [-4.16, -10.326, -8.685], [-8.212, -10.242, -8.696], [-8.447, -6.25, -8.614], [-4.029, -6.306, -8.628], [-8.32, -8.283, -7.22], [-8.331, -4.194, -7.264], [-4.136, -8.321, -7.226], [-4.153, -4.229, -7.298], [-4.14, 0.012, -7.42], [-0.008, 0.008, -7.348], [-10.383, -8.315, -5.866], [-2.093, -4.142, -5.903], [-6.227, -8.3, -5.891], [-6.234, -4.163, -5.925], [-6.214, 0.001, -5.983], [-2.09, -0.013, -5.975], [-10.385, -10.385, -4.323], [-2.077, -6.231, -4.323], [-6.231, -10.385, -4.323], [-6.231, -6.231, -4.323], [-6.231, -2.077, -4.323], [-2.077, -2.077, -4.323], [-8.308, -10.385, -2.726], [-8.308, -6.231, -2.726], [-4.154, -10.385, -2.726], [-4.154, -6.231, -2.726], [-4.154, -2.077, -2.726], [-8.308, -2.077, -2.726], [-8.308, -8.308, -1.363], [-8.308, -4.154, -1.363], [-4.154, -8.308, -1.363], [-4.154, -4.154, -1.363], [-4.154, 0.0, -1.363], [0.0, 0.0, -1.363], [-10.385, -8.308, 0.0], [-2.077, -4.154, 0.0], [-6.231, -8.308, 0.0], [-6.231, -4.154, 0.0], [-6.231, 0.0, 0.0], [-2.077, 0.0, 0.0], [-10.385, -10.385, 1.597], [-2.077, -6.231, 1.597], [-6.231, -10.385, 1.597], [-6.231, -6.231, 1.597], [-6.231, -2.077, 1.597], [-2.077, -2.077, 1.597], [-8.308, -10.385, 3.195], [-8.308, -6.231, 3.195], [-4.154, -10.385, 3.195], [-4.154, -6.231, 3.195], [-4.154, -2.077, 3.195], [-8.308, -2.077, 3.195], [-8.308, -8.308, 4.557], [-8.308, -4.154, 4.557], [-4.154, -8.308, 4.557], [-4.154, -4.154, 4.557], [-4.154, 0.0, 4.557], [0.0, 0.0, 4.557], [-10.365, -8.315, 5.902], [-2.11, -4.124, 5.943], [-6.206, -8.226, 5.984], [-6.235, -4.261, 5.915], [-6.261, -0.079, 5.879], [-2.054, 0.044, 5.97], [-10.189, -10.452, 7.396], [-10.108, -6.242, 7.518], [-6.405, -2.187, 7.467], [-2.322, -2.013, 7.596], [-5.938, -10.306, 7.573], [-6.582, -6.202, 7.753], [-8.518, -2.935, 8.934], [-4.046, -5.914, 9.052], [-4.519, -1.313, 9.098], [-8.11, -10.17, 9.163], [-3.768, -10.163, 9.305], [-8.528, -6.337, 9.807], [-10.971, -7.96, 9.833], [-8.485, -0.897, 10.115], [-9.868, -11.598, 10.251], [-6.908, -12.139, 10.63], [-2.497, -4.838, 10.712], [-6.536, -7.805, 10.803], [-5.983, -3.682, 10.896], [-8.66, -8.898, 11.443], [-8.575, -3.888, 11.461], [-4.596, -6.447, 11.553], [-4.495, -11.359, 11.549], [-4.59, -1.548, 11.596], [-2.435, -2.7, 12.21], [-6.661, -0.276, 12.306], [-10.827, -7.753, 12.28], [-6.588, -10.155, 12.314], [-6.699, -5.304, 12.506], [-8.684, -11.395, 12.622], [-8.772, -6.451, 12.668], [-8.738, -1.462, 12.756], [-4.551, -8.954, 12.844], [-4.464, -3.923, 12.883], [-10.782, -10.215, 13.482], [-2.489, -5.239, 13.534], [-2.497, -0.24, 13.539], [-6.643, -2.716, 13.5], [-6.646, -7.68, 13.551], [-8.715, -3.975, 14.261], [-8.716, -8.959, 14.238], [-4.556, -6.472, 14.328], [-4.572, -11.443, 14.273], [-4.569, -1.477, 14.302], [-2.488, -2.733, 14.87], [-6.626, -5.222, 14.984], [-10.791, -7.73, 14.92], [-6.635, -10.192, 14.91], [-6.648, -0.229, 14.892], [-4.555, -3.974, 15.628], [-8.719, -6.467, 15.578], [-4.564, -8.952, 15.608], [-8.715, -11.446, 15.541], [-8.725, -1.477, 15.576], [-2.477, -5.217, 16.329], [-6.648, -7.714, 16.324], [-10.795, -10.216, 16.291], [-2.494, -0.232, 16.311], [-6.644, -2.719, 16.298], [-8.71, -3.961, 16.966], [-4.565, -6.468, 16.987], [-8.721, -8.965, 16.949], [-4.567, -11.447, 16.962], [-4.567, -1.475, 16.988], [-6.64, -5.211, 17.702], [-10.794, -7.718, 17.696], [-6.644, -10.202, 17.679], [-6.645, -0.23, 17.675], [-2.491, -2.728, 17.678], [-8.716, -6.463, 18.361], [-4.569, -8.958, 18.366], [-8.72, -11.447, 18.356], [-8.722, -1.476, 18.369], [-4.564, -3.97, 18.386], [-2.488, -5.223, 19.054], [-6.644, -7.714, 19.038], [-10.8, -10.2, 19.03], [-2.494, -0.227, 19.029], [-6.637, -2.72, 19.032], [-4.569, -6.466, 19.719], [-8.72, -8.957, 19.718], [-4.564, -11.451, 19.72], [-4.562, -1.483, 19.743], [-8.719, -3.968, 19.709], [-10.8, -7.711, 20.449], [-6.641, -10.198, 20.423], [-6.637, -0.227, 20.434], [-2.484, -2.729, 20.446], [-6.646, -5.227, 20.435], [-8.732, -6.451, 21.1], [-4.564, -8.956, 21.094], [-8.722, -11.434, 21.071], [-8.717, -1.476, 21.065], [-4.554, -3.986, 21.09], [-6.65, -7.707, 21.795], [-10.789, -10.193, 21.8], [-2.499, -0.228, 21.782], [-6.63, -2.728, 21.777], [-2.495, -5.224, 21.875], [-8.725, -8.941, 22.535], [-4.554, -11.456, 22.494], [-4.555, -1.49, 22.523], [-8.726, -3.95, 22.451], [-4.571, -6.481, 22.517]]}}, {"contact_face": "(100)", "contact_strains_percent": [0.9, -2.5], "area_angstrom2": 69.0, "formula": "As36Ga17In16Si43Ti24", "electron_barrier_eV": -0.15, "hole_barrier_eV": 0.67, "interface_energy_J_per_m2": 1.38, "rough_electron_barriers_at_the_semiconductors_upper_and_lower_faces_from_the_field_in_its_middle_eV": [0.03, -0.32], "k_mesh": [4, 4, 1], "largest_force_eV_per_angstrom": 0.099, "relaxation_settled": true, "thickest_mixed_layer_angstrom": 0.0, "contact_atoms": 67, "contact_atoms_over_3.6_angstrom_from_the_semiconductors": 50, "structure_from_the_learned_potential": {"lattice_angstrom": [[8.308, 0.0, 0.0], [0.0, 8.308, 0.0], [-2.894, -0.064, 39.679]], "species": ["Ti", "Ti", "Si", "Si", "Si", "Si", "Si", "Si", "Si", "Si", "Ti", "Ti", "Ti", "Ti", "Si", "Si", "As", "As", "As", "As", "In", "In", "In", "In", "As", "As", "As", "As", "Ga", "Ga", "Ga", "Ga", "As", "As", "As", "As", "In", "In", "In", "In", "As", "As", "As", "As", "Ga", "Ga", "Ga", "Ga", "As", "As", "As", "As", "In", "In", "In", "In", "As", "As", "As", "As", "Ga", "Ga", "Ga", "Ga", "As", "As", "As", "As", "In", "In", "In", "In", "As", "As", "As", "As", "Ga", "Ga", "Ga", "Ga", "As", "As", "As", "As", "Ti", "Ti", "Ga", "Si", "Ti", "Ti", "Si", "Si", "Si", "Si", "Si", "Si", "Ti", "Ti", "Si", "Si", "Si", "Si", "Ti", "Ti", "Si", "Si", "Si", "Si", "Ti", "Ti", "Si", "Si", "Si", "Si", "Ti", "Ti", "Si", "Si", "Si", "Si", "Ti", "Ti", "Si", "Si", "Si", "Si", "Ti", "Ti", "Si", "Si", "Si", "Si", "Ti", "Ti", "Si", "Si"], "cartesian_positions_angstrom": [[8.322, 0.004, -15.699], [4.168, 4.158, -15.699], [2.783, 0.038, -15.573], [6.937, 4.192, -15.574], [1.4, 4.126, -15.569], [5.554, 8.279, -15.57], [4.848, 2.065, -14.452], [0.694, 6.22, -14.452], [7.638, 2.094, -14.453], [3.484, 6.248, -14.452], [6.245, 6.235, -14.309], [2.092, 2.082, -14.309], [8.313, 4.158, -13.293], [4.159, 0.004, -13.293], [8.314, 0.002, -13.21], [4.159, 4.155, -13.21], [1.997, 0.133, -11.929], [2.164, 4.031, -11.932], [6.319, 8.185, -11.932], [6.15, 4.287, -11.929], [6.239, 2.082, -10.359], [2.085, 6.236, -10.359], [2.08, 2.084, -10.148], [6.234, 6.238, -10.148], [8.261, 2.104, -8.669], [0.056, 6.216, -8.673], [4.21, 2.062, -8.673], [4.107, 6.258, -8.67], [0.003, 0.005, -7.303], [8.312, 4.161, -7.268], [4.157, 0.007, -7.268], [4.158, 4.159, -7.303], [6.242, 8.301, -5.934], [6.227, 4.162, -5.934], [2.073, 0.008, -5.934], [2.088, 4.146, -5.934], [6.231, 6.231, -4.323], [6.231, 2.077, -4.323], [2.077, 6.231, -4.323], [2.077, 2.077, -4.323], [0.0, 6.231, -2.726], [8.308, 2.077, -2.726], [4.154, 6.231, -2.726], [4.154, 2.077, -2.726], [0.0, 0.0, -1.363], [8.308, 4.154, -1.363], [4.154, 0.0, -1.363], [4.154, 4.154, -1.363], [6.231, 8.308, 0.0], [6.231, 4.154, 0.0], [2.077, 0.0, 0.0], [2.077, 4.154, 0.0], [6.231, 6.231, 1.597], [6.231, 2.077, 1.597], [2.077, 6.231, 1.597], [2.077, 2.077, 1.597], [0.0, 6.231, 3.195], [8.308, 2.077, 3.195], [4.154, 6.231, 3.195], [4.154, 2.077, 3.195], [0.0, 0.0, 4.557], [8.308, 4.154, 4.557], [4.154, 0.0, 4.557], [4.154, 4.154, 4.557], [6.23, 8.298, 5.934], [6.234, 4.16, 5.932], [2.081, -0.002, 5.93], [2.075, 4.143, 5.934], [6.204, 2.077, 7.507], [2.048, 6.228, 7.513], [2.103, 2.068, 7.531], [6.248, 6.229, 7.541], [8.299, 2.054, 9.084], [4.136, 6.219, 9.099], [8.316, 6.237, 9.173], [4.165, 2.077, 9.165], [0.047, 4.088, 10.45], [4.157, 8.256, 10.475], [4.182, 4.192, 10.498], [8.285, 0.049, 10.514], [6.3, 4.262, 11.855], [2.078, 0.148, 11.889], [2.076, 4.059, 11.888], [6.19, 8.215, 11.897], [7.415, 6.303, 13.232], [3.258, 2.119, 13.291], [1.992, 6.398, 13.249], [5.838, 2.475, 13.432], [5.565, 0.084, 14.415], [1.414, 4.175, 14.439], [7.106, 4.264, 14.603], [2.958, 0.067, 14.642], [4.071, 4.051, 14.637], [8.198, 8.235, 14.622], [6.02, 6.219, 15.531], [1.846, 2.029, 15.56], [7.432, 2.066, 15.654], [3.335, 6.193, 15.695], [0.591, 6.183, 15.658], [4.668, 2.004, 15.781], [8.273, 4.094, 16.9], [4.107, 8.23, 16.939], [1.301, 8.259, 16.876], [5.465, 4.126, 16.884], [2.612, 4.091, 16.875], [6.775, 8.257, 16.861], [0.533, 2.004, 18.078], [4.692, 6.156, 18.097], [7.487, 6.177, 18.068], [3.328, 2.018, 18.087], [6.174, 2.032, 18.081], [2.014, 6.176, 18.079], [4.08, 4.084, 19.281], [8.234, 8.238, 19.271], [5.436, 8.251, 19.278], [1.275, 4.094, 19.275], [6.77, 4.106, 19.282], [2.609, 8.252, 19.284], [4.699, 2.023, 20.48], [0.543, 6.176, 20.476], [3.349, 6.17, 20.458], [7.504, 2.017, 20.454], [1.996, 2.012, 20.483], [6.154, 6.168, 20.485], [8.235, 4.096, 21.661], [4.08, 8.25, 21.661], [1.273, 8.246, 21.69], [5.43, 4.093, 21.691], [2.62, 4.092, 21.663], [6.775, 8.248, 21.663], [0.525, 2.002, 22.882], [4.68, 6.157, 22.882], [7.504, 6.17, 22.889], [3.349, 2.015, 22.888], [6.174, 2.033, 22.886], [2.019, 6.187, 22.885]]}, "structure_relaxed_in_r2scan": {"lattice_angstrom": [[8.308, 0.0, 0.0], [0.0, 8.308, 0.0], [-2.902, -0.073, 39.765]], "species": ["Ti", "Ti", "Si", "Si", "Si", "Si", "Si", "Si", "Si", "Si", "Ti", "Ti", "Ti", "Ti", "Si", "Si", "As", "As", "As", "As", "In", "In", "In", "In", "As", "As", "As", "As", "Ga", "Ga", "Ga", "Ga", "As", "As", "As", "As", "In", "In", "In", "In", "As", "As", "As", "As", "Ga", "Ga", "Ga", "Ga", "As", "As", "As", "As", "In", "In", "In", "In", "As", "As", "As", "As", "Ga", "Ga", "Ga", "Ga", "As", "As", "As", "As", "In", "In", "In", "In", "As", "As", "As", "As", "Ga", "Ga", "Ga", "Ga", "As", "As", "As", "As", "Ti", "Ti", "Ga", "Si", "Ti", "Ti", "Si", "Si", "Si", "Si", "Si", "Si", "Ti", "Ti", "Si", "Si", "Si", "Si", "Ti", "Ti", "Si", "Si", "Si", "Si", "Ti", "Ti", "Si", "Si", "Si", "Si", "Ti", "Ti", "Si", "Si", "Si", "Si", "Ti", "Ti", "Si", "Si", "Si", "Si", "Ti", "Ti", "Si", "Si", "Si", "Si", "Ti", "Ti", "Si", "Si"], "cartesian_positions_angstrom": [[8.318, -0.0, -15.733], [4.164, 4.152, -15.734], [2.77, 0.024, -15.596], [6.925, 4.178, -15.594], [1.403, 4.13, -15.593], [5.556, 8.283, -15.594], [4.756, 2.068, -14.479], [0.598, 6.223, -14.478], [7.722, 2.086, -14.478], [3.569, 6.239, -14.481], [6.237, 6.229, -14.363], [2.084, 2.077, -14.366], [8.317, 4.153, -13.302], [4.162, -0.003, -13.303], [8.319, -0.002, -13.236], [4.163, 4.155, -13.236], [1.993, 0.129, -11.92], [2.176, 4.034, -11.922], [6.331, 8.187, -11.924], [6.146, 4.283, -11.922], [6.237, 2.08, -10.379], [2.082, 6.234, -10.377], [2.082, 2.081, -10.145], [6.235, 6.236, -10.146], [8.256, 2.099, -8.654], [0.06, 6.216, -8.654], [4.216, 2.061, -8.654], [4.102, 6.253, -8.654], [0.003, 0.003, -7.306], [8.312, 4.157, -7.27], [4.158, 0.003, -7.27], [4.158, 4.157, -7.305], [6.243, 8.302, -5.924], [6.226, 4.162, -5.924], [2.071, 0.008, -5.924], [2.089, 4.148, -5.924], [6.231, 6.231, -4.323], [6.231, 2.077, -4.323], [2.077, 6.231, -4.323], [2.077, 2.077, -4.323], [0.0, 6.231, -2.726], [8.308, 2.077, -2.726], [4.154, 6.231, -2.726], [4.154, 2.077, -2.726], [0.0, 0.0, -1.363], [8.308, 4.154, -1.363], [4.154, 0.0, -1.363], [4.154, 4.154, -1.363], [6.231, 8.308, 0.0], [6.231, 4.154, 0.0], [2.077, 0.0, 0.0], [2.077, 4.154, 0.0], [6.231, 6.231, 1.597], [6.231, 2.077, 1.597], [2.077, 6.231, 1.597], [2.077, 2.077, 1.597], [0.0, 6.231, 3.195], [8.308, 2.077, 3.195], [4.154, 6.231, 3.195], [4.154, 2.077, 3.195], [0.0, 0.0, 4.557], [8.308, 4.154, 4.557], [4.154, 0.0, 4.557], [4.154, 4.154, 4.557], [6.234, 8.306, 5.92], [6.238, 4.173, 5.918], [2.085, 0.007, 5.914], [2.079, 4.156, 5.92], [6.23, 2.088, 7.503], [2.076, 6.24, 7.516], [2.118, 2.079, 7.528], [6.273, 6.241, 7.546], [8.322, 2.074, 9.074], [4.165, 6.242, 9.096], [8.349, 6.264, 9.157], [4.191, 2.105, 9.133], [0.106, 4.122, 10.45], [4.235, 8.301, 10.471], [4.229, 4.208, 10.505], [8.347, 0.068, 10.527], [6.345, 4.255, 11.834], [2.156, 0.173, 11.863], [2.138, 4.076, 11.854], [6.263, 8.25, 11.868], [7.334, 6.31, 13.278], [3.237, 2.151, 13.288], [1.85, 6.401, 13.162], [5.838, 2.433, 13.363], [5.553, 0.094, 14.401], [1.399, 4.195, 14.424], [7.083, 4.24, 14.598], [2.94, 0.047, 14.59], [4.065, 4.058, 14.606], [8.193, 8.231, 14.606], [6.027, 6.231, 15.578], [1.838, 2.036, 15.544], [7.4, 2.055, 15.653], [3.287, 6.177, 15.691], [0.524, 6.168, 15.678], [4.638, 2.005, 15.746], [8.233, 4.09, 16.916], [4.076, 8.228, 16.929], [1.287, 8.241, 16.864], [5.442, 4.106, 16.885], [2.602, 4.071, 16.875], [6.779, 8.249, 16.867], [0.527, 1.998, 18.079], [4.683, 6.149, 18.098], [7.467, 6.168, 18.08], [3.31, 2.002, 18.087], [6.126, 2.013, 18.091], [1.976, 6.154, 18.09], [4.035, 4.065, 19.303], [8.189, 8.22, 19.301], [5.417, 8.237, 19.294], [1.26, 4.075, 19.292], [6.788, 4.095, 19.297], [2.626, 8.241, 19.3], [4.71, 2.008, 20.508], [0.556, 6.161, 20.501], [3.334, 6.158, 20.491], [7.488, 2.004, 20.486], [1.957, 1.997, 20.504], [6.117, 6.154, 20.506], [8.207, 4.081, 21.699], [4.051, 8.237, 21.7], [1.259, 8.232, 21.724], [5.411, 4.08, 21.724], [2.624, 4.077, 21.7], [6.78, 8.234, 21.703], [0.515, 1.986, 22.921], [4.666, 6.141, 22.922], [7.49, 6.157, 22.937], [3.337, 2.003, 22.94], [6.16, 2.022, 22.924], [2.004, 6.174, 22.924]]}}, {"contact_face": "(113)", "contact_strains_percent": [-0.3, -3.3], "area_angstrom2": 69.0, "formula": "As37Ga16In16Si42Ti25", "electron_barrier_eV": -0.1, "hole_barrier_eV": 0.62, "interface_energy_J_per_m2": 1.38, "k_mesh": [4, 4, 1], "largest_force_eV_per_angstrom": 0.088, "relaxation_settled": true, "thickest_mixed_layer_angstrom": 1.8, "contact_atoms": 67, "contact_atoms_over_3.6_angstrom_from_the_semiconductors": 43, "structure_from_the_learned_potential": {"lattice_angstrom": [[-8.308, 0.0, 0.0], [-4.154, -8.308, 0.0], [-3.981, -1.235, 38.811]], "species": ["Ti", "Ti", "Ti", "Ti", "Si", "Si", "Si", "Si", "Si", "Si", "Si", "Si", "Ti", "Ti", "Ti", "Ti", "Si", "As", "As", "As", "As", "In", "Ti", "In", "In", "In", "As", "As", "As", "As", "Ga", "Ga", "Ga", "Ga", "As", "As", "As", "As", "In", "In", "In", "In", "As", "As", "As", "As", "Ga", "Ga", "Ga", "Ga", "As", "As", "As", "As", "In", "In", "In", "In", "As", "As", "As", "As", "Ga", "Ga", "Ga", "Ga", "As", "As", "As", "As", "In", "In", "In", "In", "As", "As", "As", "As", "Ga", "Ga", "Ga", "Ga", "As", "As", "As", "As", "Si", "As", "Ti", "Ti", "Ti", "Ti", "Si", "Si", "Si", "Si", "Si", "Si", "Si", "Si", "Ti", "Ti", "Ti", "Ti", "Si", "Si", "Si", "Si", "Si", "Si", "Si", "Si", "Ti", "Ti", "Ti", "Ti", "Si", "Si", "Si", "Si", "Si", "Si", "Si", "Si", "Ti", "Ti", "Ti", "Ti", "Si", "Si", "Si", "Si", "Si", "Si", "Si", "Si"], "cartesian_positions_angstrom": [[-3.362, -3.668, -15.901], [-9.561, -7.802, -15.922], [-7.498, -1.766, -15.273], [-5.411, -5.915, -15.22], [-9.599, -5.252, -15.095], [-3.376, -1.038, -15.1], [-11.664, -7.569, -14.673], [-5.456, -3.293, -14.522], [-9.673, -2.754, -14.385], [-7.576, -6.856, -14.309], [-5.46, -0.854, -13.785], [-3.238, -4.758, -13.658], [-1.34, -0.226, -13.636], [-7.641, -4.301, -13.438], [-9.757, -6.597, -12.951], [-3.451, -2.334, -12.898], [-4.153, -6.629, -12.704], [-7.73, -1.738, -12.676], [-5.393, -3.858, -12.093], [-9.788, -4.16, -11.925], [-2.563, -0.285, -11.422], [-5.517, -1.079, -10.941], [-0.041, -0.036, -10.8], [-6.436, -5.969, -10.527], [-10.275, -6.39, -10.092], [-2.02, -2.392, -9.825], [-7.962, -2.005, -8.811], [-4.262, -6.342, -8.786], [-4.322, -2.105, -8.655], [-8.212, -6.183, -8.544], [-8.306, -4.074, -7.296], [-4.232, -4.184, -7.313], [-4.094, -0.048, -7.247], [0.008, -0.063, -7.303], [-2.114, -4.145, -5.975], [-6.258, -4.159, -5.913], [-6.211, 0.009, -5.937], [-2.033, -0.011, -5.908], [-10.385, -6.231, -4.323], [-6.231, -6.231, -4.323], [-6.231, -2.077, -4.323], [-2.077, -2.077, -4.323], [-8.308, -6.231, -2.726], [-4.154, -6.231, -2.726], [-4.154, -2.077, -2.726], [-8.308, -2.077, -2.726], [-8.308, -4.154, -1.363], [-4.154, -4.154, -1.363], [-4.154, 0.0, -1.363], [0.0, 0.0, -1.363], [-2.077, -4.154, 0.0], [-6.231, -4.154, 0.0], [-6.231, 0.0, 0.0], [-2.077, 0.0, 0.0], [-10.385, -6.231, 1.597], [-6.231, -6.231, 1.597], [-6.231, -2.077, 1.597], [-2.077, -2.077, 1.597], [-8.308, -6.231, 3.195], [-4.154, -6.231, 3.195], [-4.154, -2.077, 3.195], [-8.308, -2.077, 3.195], [-8.308, -4.154, 4.557], [-4.154, -4.154, 4.557], [-4.154, 0.0, 4.557], [0.0, 0.0, 4.557], [-2.08, -4.134, 5.931], [-6.229, -4.166, 5.93], [-6.229, -0.005, 5.922], [-2.078, -0.024, 5.943], [-10.395, -6.221, 7.49], [-6.214, -2.082, 7.509], [-6.231, -6.25, 7.518], [-2.093, -2.085, 7.578], [-8.271, -2.108, 9.115], [-8.326, -6.287, 9.103], [-4.146, -6.162, 9.107], [-4.192, -2.074, 9.21], [-12.379, -8.27, 10.366], [-8.318, -4.24, 10.455], [-8.384, -8.288, 10.561], [-4.249, -4.136, 10.584], [-6.149, -8.199, 11.78], [-2.024, -4.063, 11.871], [-6.378, -0.158, 11.963], [-6.332, -4.458, 12.061], [-1.07, -1.981, 12.58], [-4.205, -2.207, 13.293], [-6.943, -2.243, 13.446], [-5.08, -6.428, 13.477], [-9.106, -4.567, 14.131], [-2.838, -0.297, 14.182], [-11.14, -7.756, 14.213], [-5.169, -4.047, 14.329], [-9.152, -1.945, 14.947], [-7.097, -6.086, 14.968], [-2.987, -5.488, 15.038], [-5.022, -1.182, 15.232], [-5.026, -7.784, 15.629], [-7.141, -3.573, 15.631], [-2.995, -2.937, 15.834], [-9.202, -7.044, 15.898], [-7.156, -1.0, 16.417], [-5.065, -5.191, 16.498], [-2.975, -0.328, 16.685], [-9.25, -4.478, 16.661], [-5.082, -2.608, 17.241], [-11.311, -6.725, 17.241], [-7.186, -6.165, 17.435], [-9.264, -2.029, 17.451], [-5.11, -0.1, 18.01], [-3.039, -4.254, 18.023], [-7.206, -3.577, 18.208], [-5.118, -7.731, 18.214], [-3.057, -1.675, 18.825], [-9.285, -5.827, 18.83], [-5.154, -5.143, 19.024], [-7.221, -0.987, 18.985], [-7.22, -7.394, 19.609], [-9.308, -3.237, 19.612], [-5.173, -2.676, 19.77], [-11.402, -6.836, 19.782], [-7.258, -4.919, 20.37], [-1.014, -0.764, 20.358], [-5.187, -0.084, 20.545], [-3.115, -4.253, 20.578], [-5.186, -6.485, 21.168], [-7.271, -2.321, 21.15], [-3.127, -1.652, 21.358], [-9.371, -5.822, 21.392], [-5.224, -3.905, 21.946], [-11.415, -8.034, 21.981], [-7.323, -7.456, 22.124], [-9.385, -3.324, 22.105], [-5.246, -1.424, 22.676], [-3.158, -5.589, 22.783]]}, "structure_relaxed_in_r2scan": {"lattice_angstrom": [[-8.308, 0.0, 0.0], [-4.154, -8.308, 0.0], [-4.086, -1.193, 38.796]], "species": ["Ti", "Ti", "Ti", "Ti", "Si", "Si", "Si", "Si", "Si", "Si", "Si", "Si", "Ti", "Ti", "Ti", "Ti", "Si", "As", "As", "As", "As", "In", "Ti", "In", "In", "In", "As", "As", "As", "As", "Ga", "Ga", "Ga", "Ga", "As", "As", "As", "As", "In", "In", "In", "In", "As", "As", "As", "As", "Ga", "Ga", "Ga", "Ga", "As", "As", "As", "As", "In", "In", "In", "In", "As", "As", "As", "As", "Ga", "Ga", "Ga", "Ga", "As", "As", "As", "As", "In", "In", "In", "In", "As", "As", "As", "As", "Ga", "Ga", "Ga", "Ga", "As", "As", "As", "As", "Si", "As", "Ti", "Ti", "Ti", "Ti", "Si", "Si", "Si", "Si", "Si", "Si", "Si", "Si", "Ti", "Ti", "Ti", "Ti", "Si", "Si", "Si", "Si", "Si", "Si", "Si", "Si", "Ti", "Ti", "Ti", "Ti", "Si", "Si", "Si", "Si", "Si", "Si", "Si", "Si", "Ti", "Ti", "Ti", "Ti", "Si", "Si", "Si", "Si", "Si", "Si", "Si", "Si"], "cartesian_positions_angstrom": [[-3.27, -3.665, -15.866], [-9.47, -7.811, -15.87], [-7.396, -1.796, -15.208], [-5.334, -5.937, -15.184], [-9.522, -5.267, -15.056], [-3.296, -1.06, -15.081], [-11.589, -7.598, -14.618], [-5.369, -3.343, -14.457], [-9.59, -2.754, -14.356], [-7.487, -6.861, -14.274], [-5.339, -0.829, -13.728], [-3.192, -4.784, -13.645], [-1.248, -0.241, -13.561], [-7.546, -4.335, -13.385], [-9.694, -6.592, -12.892], [-3.334, -2.321, -12.905], [-4.075, -6.625, -12.637], [-7.6, -1.745, -12.608], [-5.237, -3.826, -12.042], [-9.739, -4.145, -11.909], [-2.517, -0.413, -11.349], [-5.408, -0.894, -10.904], [-0.054, -0.057, -10.798], [-6.936, -6.005, -10.9], [-10.428, -6.289, -10.053], [-1.981, -2.482, -9.735], [-7.895, -2.01, -8.78], [-4.481, -6.307, -8.842], [-4.329, -2.108, -8.639], [-8.258, -6.189, -8.567], [-8.308, -4.09, -7.291], [-4.272, -4.217, -7.33], [-4.113, -0.04, -7.245], [-0.011, -0.002, -7.346], [-2.134, -4.147, -5.975], [-6.273, -4.163, -5.892], [-6.236, 0.017, -5.936], [-2.043, -0.008, -5.909], [-10.385, -6.231, -4.323], [-6.231, -6.231, -4.323], [-6.231, -2.077, -4.323], [-2.077, -2.077, -4.323], [-8.308, -6.231, -2.726], [-4.154, -6.231, -2.726], [-4.154, -2.077, -2.726], [-8.308, -2.077, -2.726], [-8.308, -4.154, -1.363], [-4.154, -4.154, -1.363], [-4.154, 0.0, -1.363], [0.0, 0.0, -1.363], [-2.077, -4.154, 0.0], [-6.231, -4.154, 0.0], [-6.231, 0.0, 0.0], [-2.077, 0.0, 0.0], [-10.385, -6.231, 1.597], [-6.231, -6.231, 1.597], [-6.231, -2.077, 1.597], [-2.077, -2.077, 1.597], [-8.308, -6.231, 3.195], [-4.154, -6.231, 3.195], [-4.154, -2.077, 3.195], [-8.308, -2.077, 3.195], [-8.308, -4.154, 4.557], [-4.154, -4.154, 4.557], [-4.154, 0.0, 4.557], [0.0, 0.0, 4.557], [-2.078, -4.133, 5.925], [-6.229, -4.163, 5.92], [-6.227, 0.003, 5.915], [-2.076, -0.029, 5.936], [-10.381, -6.217, 7.5], [-6.187, -2.077, 7.504], [-6.221, -6.25, 7.512], [-2.086, -2.092, 7.586], [-8.248, -2.097, 9.095], [-8.304, -6.288, 9.106], [-4.142, -6.14, 9.104], [-4.18, -2.079, 9.214], [-12.391, -8.255, 10.353], [-8.288, -4.219, 10.448], [-8.364, -8.294, 10.587], [-4.244, -4.134, 10.641], [-6.127, -8.202, 11.772], [-1.986, -4.13, 11.851], [-6.384, -0.138, 11.943], [-6.313, -4.51, 12.104], [-1.087, -2.054, 12.597], [-4.267, -2.17, 13.237], [-6.955, -2.242, 13.46], [-5.102, -6.479, 13.527], [-9.155, -4.652, 14.154], [-2.82, -0.33, 14.183], [-11.067, -7.677, 14.181], [-5.094, -4.039, 14.334], [-9.138, -2.003, 14.942], [-7.129, -6.12, 14.955], [-3.007, -5.468, 15.092], [-5.048, -1.15, 15.197], [-5.05, -7.766, 15.665], [-7.133, -3.62, 15.613], [-3.013, -2.928, 15.804], [-9.225, -7.033, 15.927], [-7.187, -1.004, 16.404], [-5.096, -5.218, 16.501], [-2.992, -0.339, 16.681], [-9.247, -4.494, 16.675], [-5.091, -2.609, 17.22], [-11.339, -6.737, 17.263], [-7.212, -6.163, 17.453], [-9.293, -2.022, 17.451], [-5.112, -0.089, 18.028], [-3.04, -4.239, 18.022], [-7.216, -3.571, 18.199], [-5.138, -7.739, 18.223], [-3.073, -1.67, 18.845], [-9.308, -5.832, 18.854], [-5.164, -5.148, 19.037], [-7.239, -0.989, 18.994], [-7.229, -7.393, 19.63], [-9.314, -3.242, 19.618], [-5.195, -2.66, 19.771], [-11.428, -6.828, 19.792], [-7.265, -4.899, 20.382], [-1.03, -0.745, 20.387], [-5.197, -0.071, 20.56], [-3.126, -4.234, 20.579], [-5.204, -6.471, 21.204], [-7.282, -2.309, 21.176], [-3.155, -1.656, 21.377], [-9.385, -5.809, 21.408], [-5.229, -3.887, 21.958], [-11.431, -8.022, 21.984], [-7.347, -7.42, 22.155], [-9.418, -3.294, 22.116], [-5.267, -1.387, 22.714], [-3.187, -5.578, 22.802]]}}], "notes_on_the_results": {"notes": ["in cells 1, 3 and 4 the two interfaces together are rich in the semiconductor's anions, as the search could choose among a face's endings and add atoms; a real contact with fewer to draw on could have another barrier", "at electron barriers under 0.17 eV the Fermi level is inside r²SCAN's own conduction band, whose electrons may hold the barrier up", "in 3 of its 4 cells the two crystals have mixed, so the interface isn't abrupt: the barrier there is that of the mixed layer found, and not of the contact's own crystal and face, and the interface energy includes the heat of that reaction, as far as this thin cell and short search let it go", "the search could add or remove atoms at the chemical potentials given, as if from a reservoir, and the interface energy includes what that gained; had the two crystals been their only source, with pure elements left over or the alloy's proportions shifted, the same cells would give 1.76 J/m², or less if those elements reacted in turn", "along (001) this ordered alloy is a stack of pure planes, and the search tried only three of each face's four endings, so which parent compound's layer meets the contact, and a surplus of up to a plane, may come from that limit or from only a slight preference", "the calculated gap is 0.2 to 0.4 eV narrower than the measured one"]}, "run_times": ["structure search with the learned potential PET-MAD, 7 runs (136 to 219 atoms): 466 to 1,237 s each on 16 vCPUs (AMD EPYC, Intel Xeon).", "r²SCAN relaxation in our DFT code, 4 runs (136 to 209 atoms): 140 to 372 s each on 16 vCPUs (AMD EPYC, Intel Xeon).", "r²SCAN single point in our DFT code (196 atoms): 581 s on 60 vCPUs (Intel Xeon).", "r²SCAN single point in our DFT code (209 atoms): 350 s on 60 vCPUs (Intel Xeon).", "r²SCAN single point in our DFT code, 2 runs (136 atoms): 266 to 281 s each on 16 vCPUs (AMD EPYC)."]}